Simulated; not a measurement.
{"formula": "MoO3", "space_group": "P6_3", "property": "large polarons", "method": {"name": "r²SCAN, by Fröhlich's model and Feynman's solution of it, from the band masses, the Born charges and the vibrations at Γ", "program": "dft", "known_error": "In our tests on six simple semiconductors and halides, the electrons' coupling lay within 20% of the value that follows from measurements in five (listed by Devreese, arXiv:cond-mat/0004497) and was half of it in CuCl (whose measured phonon we took from memory), and holes, edges of d or f bands and compounds of Pb, Bi or Po weren't tested."}, "notes": ["Masses are in electron masses, at the polar phonons' energy from each band edge, and α is the Fröhlich coupling. The model leaves out short-range forces, which can trap a carrier whatever its α.", "Here k is in the reciprocal vectors of the cell that is given.", "The remaining notes are on the crystal's structure and ground state.", "The gap in r²SCAN is typically 20 to 30% too narrow, by our tests."], "caution": "The crystal's structure or ground state is in some doubt; see the notes after the results.", "values": {"electron_frohlich_coupling": 1.63, "electron_polaron_binding_meV": 140, "electron_polaron_mass_m_e": 1.6, "hole_frohlich_coupling": 3.33, "hole_polaron_binding_meV": null, "hole_polaron_mass_m_e": null, "mean_longitudinal_polar_phonon_meV": 84}, "structure": {"cell": {"a": 4.937, "c": 4.629}, "sites": [["Mo", "2b", "1/3", "2/3", 0], ["O", "6c", 0.0007, 0.3733, 0.8224]], "relaxed_in": "r²SCAN", "starting_structure": "a calculated one from the Alexandria database"}, "ground_state": {"method": "r²SCAN", "program": "dft", "energy_above_hull_meV_per_atom": 52, "magnetic_order": "none"}, "notes_on_the_results": {"notes": ["ε∞ is 5.64 and ε₀ is 15.6, and 1/ε∞ − 1/ε₀, as a mean over directions, is 0.113. The longitudinal polar modes that screen most lie between 46 and 116 meV.", "Electrons, at M: the conductivity mass is 1.2, and α uses ⟨√m⟩² = 1.2. Summed over the polar modes, α is 1.63, and with a mean phonon of 84 meV the length √(ħ/2mω) is 6.1 Å. The polaron is bound by 140 meV, and its mass is 1.6.", "Holes, at a point near k = (0, 0, 0.25): the conductivity mass is 4.6, and α uses ⟨√m⟩² = 5.2. Summed over the polar modes, α is 3.33, and with a mean phonon of 85 meV the length √(ħ/2mω) is 2.9 Å. The polaron is bound by 296 meV, and its mass is 11. With the band's anisotropy, the coupling is taken to add to the polaron's mass as α = 3.73 would in a round band. By direction and band, the masses run from about 2.7 to 8.8 or more, so one mass stands for them only roughly. The polaron's binding and mass count as no value, and α is rough, since the length is too short for a model that treats the crystal as a continuum.", "The remaining notes are on the crystal's structure and ground state.", "The crystal lies 52 meV per atom above another structure of this formula, one from the Materials Project in space group P2_1/c.", "Another structure of this formula, a measured one (COD 9014987) in space group Pnma, lies 24 meV per atom below the crystal."]}, "run_times": {"this_property": ["r²SCAN DFPT Γ-point phonons, permittivity and Born charges with their ground state (8 atoms, 6×6×6 k-mesh, further k-points of its own for the field's response): 16 s on 16 vCPUs (AMD EPYC).", "r²SCAN single point with band energies, 2 runs (8 atoms, 5×5×5 k-mesh): 9 s (bands at 91 k-points) and 9 s (bands at 63 k-points) on 4 vCPUs (AMD EPYC).", "Together these used 5.5 vCPU-minutes."]}}